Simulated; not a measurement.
{"formula": "Na6Mn3Br14", "space_group": "P3", "property": "refractive index and optical absorption", "method": {"name": "r²SCAN+U+rVV10 by independent particles, moved to HSE06's gap, without excitons, local fields, phonons or spin–orbit coupling", "program": "dft", "known_error": "We have no test on magnets, and in our tests on 54 other crystals with direct gaps over 1.2 eV, it missed the refractive index measured below the gap by 3% on average."}, "notes": ["HSE06 can hold up moments and open a false gap in a compound that is really a metal, as many with one d electron or a mixed valence are.", "The onsets share the error of HSE06's gap. In our tests on 44 magnetic insulators of 3d metals, HSE06 missed the measured gap, mostly an edge of absorption, by 0.7 eV on average, and was usually too wide.", "The remaining notes are on the crystal's structure and ground state.", "In our tests on five chlorides and bromides, the gap in r²SCAN with a U was up to 1.5 eV too narrow.", "r²SCAN+U+rVV10 can choose the wrong magnetic order, or give one to a crystal that really has none."], "caution": "Some of these results are doubtful; see the notes after them.", "values": {"refractive_index_at_long_wavelengths": 1.93, "electronic_permittivity": 3.73, "refractive_index_at_589_nm": 1.87, "refractive_index_at_589_nm_by_polarisation": {"across c": 1.83, "along c": 1.95}, "birefringence_at_long_wavelengths": 0.007, "birefringence_at_589_nm": 0.117, "abbe_number": null, "onset_of_direct_absorption_at_1_per_μm_eV": 1.33, "onset_above_band_gap_eV": 0.05, "onset_of_direct_absorption_at_10_per_μm_eV": 1.91, "direct_absorption_at_589_nm_per_μm": 7.5, "efficiency_of_an_ideal_solar_cell_0.5_μm_thick_by_direct_absorption_percent": 31.2}, "structure": {"cell": {"a": 10.75, "c": 6.753}, "sites": [["Na", "3d", 0.0616, 0.4668, 0], ["Na", "3d", 0.2467, 0.2074, 0.4973], ["Mn", "1a", 0, 0, 0.0866], ["Mn", "1b", "1/3", "2/3", 0.5962], ["Mn", "1c", "2/3", "1/3", 0.5197], ["Br", "1a", 0, 0, 0.719], ["Br", "1b", "1/3", "2/3", 0.2281], ["Br", "3d", 0.0394, 0.2303, 0.2395], ["Br", "3d", 0.1593, 0.7285, 0.7592], ["Br", "3d", 0.4571, 0.1818, 0.7356], ["Br", "3d", 0.5112, 0.3863, 0.3038]], "relaxed_in": "r²SCAN+U+rVV10 (U = 1.7 eV on Mn)", "starting_structure": "a calculated one from the Alexandria database"}, "ground_state": {"method": "r²SCAN+U+rVV10", "program": "dft", "energy_above_hull_meV_per_atom": 75, "magnetic_order": "ferromagnetic", "kind_of_order_is_decided_in_this_method": false}, "notes_on_the_results": {"notes": ["Every transition is moved up by 0.71 eV, which makes the least direct gap 1.33 eV, as in HSE06. The band gap in HSE06 is 1.28 eV, and without phonons nothing is absorbed between the two.", "The transition across r²SCAN+U+rVV10's least direct gap, at Γ, is weak: its Kane energy 2|p|²/m is 0.04 eV, as a mean over polarisations (0.04 across c and 0.03 along c). Several states lie at each end, and the Kane energy is summed over those at one end. The first transition at that point whose mean Kane energy is 1 eV or more lies 2.57 eV higher.", "Up to 8 eV, the mean ε₂, smoothed by 0.1 eV, has peaks of 1.2 at 1.5 eV, 1.4 at 2.0 eV, 4.0 at 3.9 eV and 2.9 at 6.5 eV.", "Light of 589 nm lies above the direct gap, so the index there is the real part of a complex one, which we haven't tested and which can change fast with the wavelength. The mean index doesn't rise from 656 nm to 486, where it is 2.19 and 1.70, so it has no Abbe number.", "Sunlight (AM1.5G) offers 36.3 mA/cm² above the band gap of 1.28 eV, of which a film 500 nm thick on a mirror, with no reflection at its front, absorbs 34.4 by direct transitions. With only the radiative loss of a perfect absorber with that gap, a film's efficiency would be 31.2%. That is as uncertain as the absorption near the edge.", "The shift exceeds the gap that it corrects, so the strength of the absorption near the edge is uncertain. Where that absorption is strong, the index is uncertain too, even at long wavelengths. In a magnet one shift for all transitions is crude, and those within an ion's own shell, which colour many such crystals, are missing.", "The remaining notes are on the crystal's structure and ground state.", "The magnetic order is undecided, since the lowest states are too close to rank with confidence.", "The gap depends on the order: in r²SCAN+U+rVV10 and on the same k-points, another state, with a net moment of 3.0 μB per formula unit, has a gap that is 0.08 eV wider."]}, "run_times": {"this_property": ["HSE06 single point with band energies (23 atoms, 12 k-points, bands at 2 k-points, spin-polarised): 2.8 min on 16 vCPUs (Intel Xeon).", "r²SCAN+U+rVV10 single point with independent-particle optics (23 atoms, 72 k-points, 239 bands, k·p interpolation between the k-points, spin-polarised): 2.0 min on 16 vCPUs (Intel Xeon).", "r²SCAN+U+rVV10 single point with independent-particle optics (23 atoms, 72 k-points, 1 k-point for the optics, 51 empty bands, spin-polarised): 3.0 min on 16 vCPUs (Intel Xeon).", "Together these used 2.1 vCPU-hours."]}}